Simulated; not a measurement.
{"series": "TiCpCl3* + Al(CH3)2Cl* → TiCpCl2* + Al(CH3)2Cl2* (Cp is cyclopentadienyl, C5H5), on the clean faces of conductors", "what_changes": "the face", "about": "These values are gathered from the members' own records, and the series may have further members that aren't given here. A pair of members is compared in the methods that have both. The methods disagree on it if two put it in opposite orders, each by more than any stated margin, and it's otherwise too close to tell if one is within that margin. Signs are counted likewise. A percentage is null where the mean size is within the margin. Agreement between methods doesn't show that they're right.", "quantities": [{"quantity": "the reaction's energy, in eV", "methods_and_checks": ["Plane-wave PAW DFT. rev-vdW-DF2 made the structures and vibrations, from starts that learned potentials proposed, and r²SCAN+rVV10, optB88-vdW and RPBE are single points on those structures. optB88-vdW is close kin to rev-vdW-DF2, so their agreement shows little, and RPBE has no dispersion, so it binds large fragments too weakly. A star marks what is adsorbed. Each fragment is alone in its cell on a clean face, where a film that grows is crowded and rough. Energies are electronic, with no zero-point energy unless they say so. Against 9 binding energies of H, O and small molecules on Ru, Rh and Ir, derived from measurements, the mean absolute error was 0.33 eV (29% of the mean size) in rev-vdW-DF2, 0.49 (43%) in r²SCAN+rVV10, 0.33 (29%) in optB88-vdW and 0.29 (25%) in RPBE. In rev-vdW-DF2, all of them were too strong. RPBE's error is mostly that of NH₃ and two alkanes, which it binds too weakly or not at all. In rev-vdW-DF2, 7 differences between them of over 0.2 eV (0.61 on average) were 25% off, and 100% had the right sign. So rev-vdW-DF2 missed our pass mark (0.2 eV and 25%, with differences under 50% off and 85% right in sign). Trends between faces are barely tested. No measured case had a halogen, a precursor or a large ligand, or was on Mo or a compound. In all 26 whole reactions that were checked against tabulated enthalpies (of metal halides, carbonyls and RuO₄), all four methods put the way from the gaseous precursor to the film too far uphill, by a mean 1.6 to 1.9 eV a molecule (47% to 57% of the mean size). Their spread doesn't show this error, and how it's shared among the steps is unknown."], "members": [{"member": "Al₃Ti(110)", "note": "TiCpCl3* is taken as it lands from the gas, with no full bond from its Ti to the slab. A form with one may be much lower, and may be the one in which it lands on another face. TiCpCl3* has a moment in r²SCAN+rVV10 that differs from rev-vdW-DF2's by over 2 μB, so that energy may include the slab's own magnetism. TiCpCl2* has a moment in r²SCAN+rVV10 that differs from rev-vdW-DF2's by over 2 μB, so that energy may include the slab's own magnetism.", "rev-vdW-DF2": -1.0, "r²SCAN+rVV10": -1.0, "optB88-vdW": -1.01, "RPBE": -0.81}, {"member": "γ-TiAl(110)", "note": "TiCpCl3* is taken as it lands from the gas, with no full bond from its Ti to the slab. A form with one may be much lower, and may be the one in which it lands on another face. TiCpCl3* has a moment, but r²SCAN+rVV10 would make the whole slab a magnet. So that method ran without spin, and its energy includes rev-vdW-DF2's change with spin, of -0.10 eV. TiCpCl3* has a moment in RPBE that differs from rev-vdW-DF2's by over 2 μB, so that energy may include the slab's own magnetism. TiCpCl2* has a moment, but r²SCAN+rVV10 would make the whole slab a magnet. So that method ran without spin, and its energy includes rev-vdW-DF2's change with spin, of -0.02 eV. TiCpCl2* has a moment in RPBE that differs from rev-vdW-DF2's by over 2 μB, so that energy may include the slab's own magnetism.", "rev-vdW-DF2": -0.83, "r²SCAN+rVV10": -0.8, "optB88-vdW": -0.85, "RPBE": -0.57}], "agreement": {"margin": 0.05, "all methods but RPBE": {"on_each_member's_sign": {"agree": 2, "disagree": 0}, "on_each_pair's_order": {"agree": 1, "disagree": 0}}, "all methods": {"on_each_member's_sign": {"agree": 2, "disagree": 0}, "on_each_pair's_order": {"agree": 1, "disagree": 0}}, "r²SCAN+rVV10 against rev-vdW-DF2": {"on_each_member's_sign": {"agree": 2, "disagree": 0}, "on_each_pair's_order": {"agree": 1, "disagree": 0}, "mean_difference": 0.015, "mean_absolute_difference_as_percent_of_the_mean_size": 1.6, "mean_absolute_difference_in_changes_between_members_as_percent_of_their_mean_size": 17.6}, "optB88-vdW against rev-vdW-DF2": {"on_each_member's_sign": {"agree": 2, "disagree": 0}, "on_each_pair's_order": {"agree": 1, "disagree": 0}, "mean_difference": -0.015, "mean_absolute_difference_as_percent_of_the_mean_size": 1.6, "mean_absolute_difference_in_changes_between_members_as_percent_of_their_mean_size": 5.9}, "RPBE against rev-vdW-DF2": {"on_each_member's_sign": {"agree": 2, "disagree": 0}, "on_each_pair's_order": {"agree": 1, "disagree": 0}, "mean_difference": 0.225, "mean_absolute_difference_as_percent_of_the_mean_size": 24.6, "mean_absolute_difference_in_changes_between_members_as_percent_of_their_mean_size": 41.2}}}, {"quantity": "the barrier, as the rise from the reactants to the highest of them, the top and the products, in eV", "methods_and_checks": ["Plane-wave PAW DFT. rev-vdW-DF2 made the structures and vibrations, from starts that learned potentials proposed, and r²SCAN+rVV10, optB88-vdW and RPBE are single points on those structures. optB88-vdW is close kin to rev-vdW-DF2, so their agreement shows little, and RPBE has no dispersion, so it binds large fragments too weakly. A star marks what is adsorbed. Each fragment is alone in its cell on a clean face, where a film that grows is crowded and rough. Energies are electronic, with no zero-point energy unless they say so. Against 15 barriers of small molecules on Ru, Rh, Ir and NiAl, derived from measurements (three are those of functionals that match molecular beams, one of them RPBE), the mean absolute error was 0.41 eV (46% of the mean size) in rev-vdW-DF2, 0.50 (55%) in r²SCAN+rVV10, 0.35 (39%) in optB88-vdW and 0.16 (18%) in RPBE. On average rev-vdW-DF2 put the 7 from the gas 0.56 eV (77%) too low, the 5 splittings on the surface 0.29 eV (31%) too low and the 3 recombinations 0.28 eV (22%) too high. In rev-vdW-DF2, 29 differences between them of over 0.2 eV (0.87 on average) were 58% off, and 86% had the right sign. So rev-vdW-DF2 missed our pass mark (0.2 eV and 25%, with differences under 50% off and 85% right in sign). RPBE met it. Trends between faces are barely tested. No measured case had a halogen, a precursor or a large ligand, or was on Mo or a silicide. In all 26 whole reactions that were checked against tabulated enthalpies (of metal halides, carbonyls and RuO₄), all four methods put the way from the gaseous precursor to the film too far uphill, by a mean 1.6 to 1.9 eV a molecule (47% to 57% of the mean size). Their spread doesn't show this error, and how it's shared among the steps is unknown."], "members": [{"member": "Al₃Ti(110)", "note": "On the lowest proposed path DFT couldn't converge this step's saddle, so the barrier is only an estimate, which may be too high or too low. TiCpCl3* is taken as it lands from the gas, with no full bond from its Ti to the slab. A form with one may be much lower, and may be the one in which it lands on another face. TiCpCl3* has a moment in r²SCAN+rVV10 that differs from rev-vdW-DF2's by over 2 μB, so that energy may include the slab's own magnetism. TiCpCl2* has a moment in r²SCAN+rVV10 that differs from rev-vdW-DF2's by over 2 μB, so that energy may include the slab's own magnetism. The top has a moment in r²SCAN+rVV10 that differs from rev-vdW-DF2's by over 2 μB, so that energy may include the slab's own magnetism. ", "rev-vdW-DF2": 0.0, "r²SCAN+rVV10": 0.0, "optB88-vdW": 0.0, "RPBE": 0.24}, {"member": "γ-TiAl(110)", "note": "On the lowest proposed path DFT couldn't converge this step's saddle, so the barrier is only an estimate, which may be too high or too low. Further bonds part past its top. TiCpCl3* is taken as it lands from the gas, with no full bond from its Ti to the slab. A form with one may be much lower, and may be the one in which it lands on another face. TiCpCl3* has a moment, but r²SCAN+rVV10 would make the whole slab a magnet. So that method ran without spin, and its energy includes rev-vdW-DF2's change with spin, of -0.10 eV. TiCpCl3* has a moment in RPBE that differs from rev-vdW-DF2's by over 2 μB, so that energy may include the slab's own magnetism. TiCpCl2* has a moment, but r²SCAN+rVV10 would make the whole slab a magnet. So that method ran without spin, and its energy includes rev-vdW-DF2's change with spin, of -0.02 eV. TiCpCl2* has a moment in RPBE that differs from rev-vdW-DF2's by over 2 μB, so that energy may include the slab's own magnetism. The top has a moment, but r²SCAN+rVV10 would make the whole slab a magnet. So that method ran without spin, and its energy includes rev-vdW-DF2's change with spin, of -0.00 eV. The top has a moment in RPBE that differs from rev-vdW-DF2's by over 2 μB, so that energy may include the slab's own magnetism. The top had the program's warning on its electronic state: unconfirmed state. The minimum just before the top, with the reactants side by side, lies 0.13 eV below them apart, so the barrier from there is that much higher.", "rev-vdW-DF2": 0.11, "optB88-vdW": 0.16, "RPBE": 0.86}]}]}